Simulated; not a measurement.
{"material": "Rh₂Si on O-terminated diamond(110)", "family": "contacts to diamond", "design": {"semiconductor": "diamond", "face": "(110)", "contact": "Rh2Si", "termination": "O"}, "name": "Rh₂Si on O-terminated diamond(110)", "semiconductor": "diamond", "semiconductor_face": "(110)", "contact": "Rh2Si", "contact_structure": "Co₂Si type", "contact_space_group": "Pnma", "spin": "none, so any magnetic order is left out", "terminating_element": "O", "segregated_element": null, "method": "Periodic cells of alternating semiconductor and contact, each with two interfaces and its own orientation of the contact, which takes the strain. The learned potential PET-MAD chose each cell's endings and arrangement. Our DFT code then relaxed all but the semiconductor's middle in r²SCAN (PAW, 480 eV). A barrier joins r²SCAN's Fermi level to the bulk's HSE06 band edges through the electrostatic potential in that middle, with spin–orbit coupling in the valence edge. It and the interface energy are means of the cell's two interfaces. The interface energy is against the bulk semiconductor and the strained contact, whose strain energy is the learned potential's, at the chemical potentials given, which are in the middle of any range that is left free, and against the pure element for any added atoms. That with no reservoir has each cell at the potentials that favour it least, of those that the two crystals allow. A relaxation has settled once its forces are under 0.12 eV/Å and the next step promises under 0.03 eV, or once they are under 0.35 eV/Å and two steps have gained under 0.03 eV.", "check_against_measurements": {"summary": "This method failed its comparison with measurements on such contacts. Against published hole barriers of 38 contacts on bare or terminated diamond, it was 0.62 eV off (root mean square), and 0.31 eV too high on average. The difference between two contacts or terminations was 0.66 eV off, which ties with the 0.67 eV of predicting none. Compounds and interface energies are unchecked. That comparison came before terminated faces were made to keep their order, and a rerun of most of those cases was no better. The calculated gap is 5.30 eV, against a measured 5.47 (as quoted by Baumann and Nemanich, Journal of Applied Physics 83, 2072, 1998). So these values are this method's, and aren't known to be a real contact's.", "properties": {}}, "notes": ["with one cell, the barrier is that of the arrangement found, and another search could give a different one", "the interface energy includes the added atoms' binding, against their own gas or crystal, so it can be negative", "every interface is clean and at 0 K; the search lets the outer 3 to 4 Å of each crystal mix, which for a reactive metal can take up most or all of the contact, as that may be only 11 Å thick", "the search is short and can miss the lowest arrangement, and the barriers have no image lowering or band bending", "the k-mesh is shifted to leave out the zone's centre, so states at a band's very edge aren't sampled; a negative barrier means that the Fermi level lies in the band, and its size is rough", "VASP supplied the band edges' small steps from the k-mesh to the true extrema, and the spin–orbit shift", "each face has one terminating atom for each of its outer atoms, and the search favoured arrangements that keep that layer on it under the contact"], "caution": "Some of these results are doubtful; see the notes after them.", "electron_barrier_eV": 3.46, "hole_barrier_eV": 1.84, "hse06_band_gap_eV": 5.3, "interface_energy_J_per_m2": -0.21, "interface_energy_with_no_reservoir_J_per_m2": 0.46, "values_are": "means over the cells", "cells_without_a_result": 0, "barrier_standard_error_eV": 0.52, "barrier_standard_error_is": "from the 0.52 eV by which such a contact's cells usually scatter", "chemical_potentials_against_the_elements_eV": {"C": 0.0, "Rh": -0.56, "Si": -1.12}, "cells": [{"contact_face": "(100)", "contact_strains_percent": [-3.3, -3.7], "area_angstrom2": 53.8, "formula": "C168O24Rh32Si20", "electron_barrier_eV": 3.46, "hole_barrier_eV": 1.84, "interface_energy_J_per_m2": -0.21, "rough_electron_barriers_at_the_semiconductors_upper_and_lower_faces_from_the_field_in_its_middle_eV": [3.57, 3.35], "k_mesh": [4, 4, 1], "largest_force_eV_per_angstrom": 0.319, "relaxation_settled": true, "thickest_mixed_layer_angstrom": 0.0, "contact_atoms": 52, "contact_atoms_over_3.6_angstrom_from_the_semiconductors": 42, "structure_from_the_learned_potential": {"lattice_angstrom": [[0.0, 7.121, 0.0], [-7.553, 0.0, 0.0], [1.024, 0.137, 33.495]], "species": ["Si", "Si", "Si", "Si", "Rh", "Rh", "Rh", "Rh", "Rh", "Rh", "Rh", "Rh", "O", "Si", "Si", "Si", "Si", "O", "O", "O", "O", "O", "O", "O", "O", "O", "O", "O", "C", "C", "C", "C", "C", "C", "C", "C", "C", "C", "C", "C", "C", "C", "C", "C", "C", "C", "C", "C", "C", "C", "C", "C", "C", "C", "C", "C", "C", "C", "C", "C", "C", "C", "C", "C", "C", "C", "C", "C", "C", "C", "C", "C", "C", "C", "C", "C", "C", "C", "C", "C", "C", "C", "C", "C", "C", "C", "C", "C", "C", "C", "C", "C", "C", "C", "C", "C", "C", "C", "C", "C", "C", "C", "C", "C", "C", "C", "C", "C", "C", "C", "C", "C", "C", "C", "C", "C", "C", "C", "C", "C", "C", "C", "C", "C", "C", "C", "C", "C", "C", "C", "C", "C", "C", "C", "C", "C", "C", "C", "C", "C", "C", "C", "C", "C", "C", "C", "C", "C", "C", "C", "C", "C", "C", "C", "C", "C", "C", "C", "C", "C", "C", "C", "C", "C", "C", "C", "C", "C", "C", "C", "C", "C", "C", "C", "C", "C", "C", "C", "C", "C", "C", "C", "C", "C", "C", "C", "C", "C", "C", "C", "C", "C", "C", "C", "C", "C", "O", "O", "O", "O", "O", "O", "O", "O", "O", "O", "O", "O", "Si", "Si", "Si", "Si", "Rh", "Rh", "Rh", "Rh", "Rh", "Rh", "Rh", "Rh", "Si", "Si", "Si", "Si", "Rh", "Rh", "Rh", "Rh", "Rh", "Rh", "Rh", "Rh", "Si", "Si", "Si", "Si", "Rh", "Rh", "Rh", "Rh", "Rh", "Rh", "Rh", "Rh"], "cartesian_positions_angstrom": [[-3.259, 1.963, -15.045], [-1.287, 5.683, -15.104], [-7.008, 2.02, -14.936], [-5.142, 5.66, -15.078], [-1.372, 0.745, -14.144], [-5.13, 0.698, -13.987], [-5.168, 3.555, -13.956], [-3.206, 5.802, -13.774], [-1.264, 3.761, -13.65], [-6.986, 5.831, -13.571], [-3.287, 2.158, -12.783], [-7.063, 1.889, -12.623], [-2.516, 6.188, -11.851], [-1.192, 0.152, -11.853], [-2.53, 4.394, -11.735], [-7.425, 4.538, -11.607], [-4.832, 0.621, -11.625], [-0.127, 2.929, -10.981], [-2.458, 2.873, -10.912], [-5.077, 6.326, -10.896], [-7.522, 6.416, -10.981], [-6.118, 1.285, -10.763], [-4.672, 3.32, -10.627], [-1.329, 4.703, -10.529], [-3.849, 4.53, -10.532], [-1.394, 0.881, -10.432], [-3.726, 0.958, -10.44], [-6.368, 4.523, -10.377], [-7.556, 2.596, -9.566], [-6.222, 1.868, -9.518], [-5.065, 6.163, -9.483], [-2.489, 2.603, -9.486], [-0.023, 6.217, -9.452], [-1.267, 1.723, -9.401], [-1.316, 5.428, -9.374], [-6.336, 5.344, -9.337], [-3.73, 1.748, -9.348], [-4.93, 2.682, -9.362], [-3.805, 5.361, -9.336], [-2.567, 6.15, -9.242], [-6.269, 0.91, -8.244], [-0.01, 3.571, -8.238], [-5.033, 0.02, -8.236], [-7.545, 0.042, -8.232], [-2.513, 3.575, -8.226], [-1.266, 4.451, -8.172], [-1.259, 0.884, -8.148], [-5.024, 3.572, -8.154], [-6.309, 4.447, -8.133], [-2.536, 7.116, -8.141], [-3.779, 4.443, -8.139], [-3.772, 0.881, -8.128], [-0.006, 2.666, -6.958], [-6.299, 1.782, -6.946], [-5.037, 6.232, -6.942], [-7.546, 6.232, -6.937], [-2.509, 2.668, -6.936], [-1.257, 1.772, -6.91], [-6.296, 5.343, -6.902], [-5.041, 2.662, -6.912], [-1.253, 5.343, -6.912], [-3.78, 5.339, -6.892], [-3.775, 1.78, -6.899], [-2.521, 6.222, -6.874], [-7.55, 3.555, -5.671], [-6.292, 0.885, -5.677], [-5.033, 0.002, -5.674], [-7.555, 0.009, -5.677], [-2.518, 3.565, -5.666], [-1.264, 0.889, -5.649], [-6.295, 4.449, -5.654], [-5.039, 3.552, -5.655], [-1.252, 4.448, -5.662], [-3.784, 4.446, -5.647], [-2.522, 0.002, -5.64], [-3.778, 0.897, -5.647], [0.001, 2.666, -4.408], [-5.039, 6.228, -4.408], [-2.52, 2.674, -4.405], [-7.554, 6.234, -4.41], [-6.296, 1.776, -4.41], [-1.262, 1.785, -4.401], [-5.044, 2.668, -4.4], [-3.776, 5.342, -4.398], [-3.78, 1.786, -4.395], [-2.515, 6.229, -4.392], [-1.257, 5.341, -4.399], [-6.3, 5.343, -4.401], [0.0, 0.0, -3.147], [-1.259, 4.451, -3.147], [0.0, 3.561, -3.147], [-1.259, 0.89, -3.147], [-5.036, 0.0, -3.147], [-6.294, 4.451, -3.147], [-5.036, 3.561, -3.147], [-6.294, 0.89, -3.147], [-2.518, 0.0, -3.147], [-3.777, 4.451, -3.147], [-2.518, 3.561, -3.147], [-3.777, 0.89, -3.147], [-6.294, 1.78, -1.888], [0.0, 6.231, -1.888], [-6.294, 5.341, -1.888], [0.0, 2.67, -1.888], [-3.777, 1.78, -1.888], [-5.036, 6.231, -1.888], [-3.777, 5.341, -1.888], [-5.036, 2.67, -1.888], [-1.259, 1.78, -1.888], [-2.518, 6.231, -1.888], [-1.259, 5.341, -1.888], [-2.518, 2.67, -1.888], [-5.036, 3.561, -0.629], [-6.294, 0.89, -0.629], [-5.036, 0.0, -0.629], [-6.294, 4.451, -0.629], [-2.518, 3.561, -0.629], [-3.777, 0.89, -0.629], [-2.518, 0.0, -0.629], [-3.777, 4.451, -0.629], [0.0, 3.561, -0.629], [-1.259, 0.89, -0.629], [0.0, 0.0, -0.629], [-1.259, 4.451, -0.629], [-3.777, 5.341, 0.629], [-5.036, 2.67, 0.629], [-3.777, 1.78, 0.629], [-5.036, 6.231, 0.629], [-1.259, 5.341, 0.629], [-2.518, 2.67, 0.629], [-1.259, 1.78, 0.629], [-2.518, 6.231, 0.629], [-6.294, 5.341, 0.629], [-7.553, 2.67, 0.629], [-6.294, 1.78, 0.629], [-7.553, 6.231, 0.629], [-2.518, 0.0, 1.888], [-3.777, 4.451, 1.888], [-2.518, 3.561, 1.888], [-3.777, 0.89, 1.888], [0.0, 0.0, 1.888], [-1.259, 4.451, 1.888], [0.0, 3.561, 1.888], [-1.259, 0.89, 1.888], [-5.036, 0.0, 1.888], [-6.294, 4.451, 1.888], [-5.036, 3.561, 1.888], [-6.294, 0.89, 1.888], [-1.259, 1.78, 3.147], [-2.518, 6.231, 3.147], [-1.259, 5.341, 3.147], [-2.518, 2.67, 3.147], [-6.294, 1.78, 3.147], [-7.553, 6.231, 3.147], [-6.294, 5.341, 3.147], [-7.553, 2.67, 3.147], [-3.777, 1.78, 3.147], [-5.036, 6.231, 3.147], [-3.777, 5.341, 3.147], [-5.036, 2.67, 3.147], [-2.511, 0.0, 4.376], [-0.007, 3.559, 4.385], [-3.788, 4.451, 4.385], [-6.295, 4.453, 4.391], [-3.779, 0.894, 4.408], [-1.261, 0.892, 4.397], [-6.292, 0.891, 4.397], [-5.04, 0.011, 4.42], [-5.036, 3.562, 4.413], [-0.004, -0.001, 4.425], [-1.257, 4.444, 4.417], [-2.523, 3.562, 4.428], [-2.522, 6.207, 5.596], [-3.778, 5.358, 5.604], [-7.553, 2.644, 5.616], [-6.283, 5.357, 5.634], [-6.303, 1.793, 5.636], [-1.287, 1.78, 5.658], [-3.788, 1.786, 5.679], [-5.055, 6.241, 5.7], [-1.24, 5.331, 5.701], [-5.018, 2.667, 5.706], [-0.003, 6.212, 5.716], [-2.529, 2.66, 5.722], [-2.595, 7.088, 6.768], [-7.46, 3.534, 6.788], [-6.249, 4.45, 6.815], [-3.703, 4.509, 6.81], [-6.39, 0.935, 6.855], [-1.338, 0.846, 6.864], [-3.816, 0.86, 6.892], [-1.171, 4.366, 6.964], [-0.062, 0.048, 6.96], [-4.971, 3.654, 6.964], [-5.119, 0.101, 7.007], [-2.497, 3.625, 7.006], [-3.728, 5.395, 7.904], [-2.599, 6.307, 7.929], [-6.303, 5.152, 7.95], [-7.287, 2.891, 8.044], [-6.42, 1.72, 8.041], [-1.457, 1.483, 8.044], [-3.685, 1.46, 8.088], [-0.98, 4.774, 8.284], [-0.097, 6.842, 8.346], [-4.952, 3.347, 8.353], [-2.664, 3.306, 8.366], [-5.211, 6.972, 8.445], [-5.863, 4.336, 9.329], [-0.801, 0.811, 9.394], [-4.216, 0.752, 9.481], [-1.664, 3.864, 9.506], [-4.05, 5.573, 10.283], [-0.284, 5.719, 10.376], [-0.404, 2.47, 10.99], [-4.138, 2.472, 11.083], [-2.267, 0.315, 11.157], [-5.912, 0.189, 11.361], [-5.983, 4.376, 11.686], [-2.203, 4.434, 11.735], [-6.0, 2.207, 12.563], [-2.226, 2.23, 12.569], [-4.117, 5.725, 12.549], [-0.319, 5.713, 12.617], [-4.086, 0.825, 13.238], [-0.341, 0.828, 13.217], [-4.102, 3.691, 13.806], [-0.311, 3.658, 13.788], [-5.981, 6.062, 14.112], [-2.23, 6.081, 14.106], [-5.992, 1.802, 14.909], [-2.214, 1.818, 14.92], [-5.988, 4.058, 15.418], [-2.211, 4.081, 15.389], [-4.111, 0.501, 15.577], [-0.32, 0.507, 15.575], [-4.1, 5.37, 16.102], [-0.326, 5.371, 16.08], [-4.115, 2.471, 16.917], [-0.308, 2.477, 16.92], [-5.969, 0.148, 17.253], [-2.225, 0.124, 17.166], [-6.007, 4.345, 17.753], [-2.194, 4.295, 17.729]]}, "structure_relaxed_in_r2scan": {"lattice_angstrom": [[0.0, 7.121, 0.0], [-7.553, 0.0, 0.0], [0.96, -0.254, 33.749]], "species": ["Si", "Si", "Si", "Si", "Rh", "Rh", "Rh", "Rh", "Rh", "Rh", "Rh", "Rh", "O", "Si", "Si", "Si", "Si", "O", "O", "O", "O", "O", "O", "O", "O", "O", "O", "O", "C", "C", "C", "C", "C", "C", "C", "C", "C", "C", "C", "C", "C", "C", "C", "C", "C", "C", "C", "C", "C", "C", "C", "C", "C", "C", "C", "C", "C", "C", "C", "C", "C", "C", "C", "C", "C", "C", "C", "C", "C", "C", "C", "C", "C", "C", "C", "C", "C", "C", "C", "C", "C", "C", "C", "C", "C", "C", "C", "C", "C", "C", "C", "C", "C", "C", "C", "C", "C", "C", "C", "C", "C", "C", "C", "C", "C", "C", "C", "C", "C", "C", "C", "C", "C", "C", "C", "C", "C", "C", "C", "C", "C", "C", "C", "C", "C", "C", "C", "C", "C", "C", "C", "C", "C", "C", "C", "C", "C", "C", "C", "C", "C", "C", "C", "C", "C", "C", "C", "C", "C", "C", "C", "C", "C", "C", "C", "C", "C", "C", "C", "C", "C", "C", "C", "C", "C", "C", "C", "C", "C", "C", "C", "C", "C", "C", "C", "C", "C", "C", "C", "C", "C", "C", "C", "C", "C", "C", "C", "C", "C", "C", "C", "C", "C", "C", "C", "C", "O", "O", "O", "O", "O", "O", "O", "O", "O", "O", "O", "O", "Si", "Si", "Si", "Si", "Rh", "Rh", "Rh", "Rh", "Rh", "Rh", "Rh", "Rh", "Si", "Si", "Si", "Si", "Rh", "Rh", "Rh", "Rh", "Rh", "Rh", "Rh", "Rh", "Si", "Si", "Si", "Si", "Rh", "Rh", "Rh", "Rh", "Rh", "Rh", "Rh", "Rh"], "cartesian_positions_angstrom": [[-3.145, 2.4, -15.061], [-1.26, 6.1, -15.374], [-6.925, 2.398, -15.063], [-5.037, 6.056, -15.328], [-1.258, 1.187, -14.03], [-5.036, 1.034, -14.042], [-5.034, 3.955, -14.202], [-3.101, 6.237, -13.983], [-1.264, 4.046, -13.825], [-6.971, 6.235, -13.983], [-3.321, 2.52, -12.768], [-6.751, 2.53, -12.77], [-2.568, 6.224, -11.994], [-1.257, 0.174, -11.984], [-2.595, 4.491, -11.648], [-7.47, 4.497, -11.645], [-5.03, 0.844, -11.479], [-0.122, 2.887, -10.892], [-2.395, 2.885, -10.89], [-5.031, 6.367, -11.004], [-7.505, 6.227, -11.981], [-6.398, 0.882, -10.465], [-5.022, 2.677, -11.036], [-1.258, 4.848, -10.596], [-3.738, 4.584, -10.489], [-1.257, 0.696, -10.424], [-3.66, 0.866, -10.457], [-6.332, 4.591, -10.488], [-7.579, 2.56, -9.53], [-6.324, 1.726, -9.413], [-5.034, 6.203, -9.56], [-2.49, 2.559, -9.529], [0.015, 6.197, -9.225], [-1.258, 1.646, -9.41], [-1.26, 5.489, -9.388], [-6.313, 5.396, -9.426], [-3.744, 1.722, -9.41], [-5.033, 2.552, -9.561], [-3.758, 5.393, -9.425], [-2.534, 6.198, -9.226], [-6.288, 0.886, -8.148], [-0.006, 3.562, -8.267], [-5.033, 0.017, -8.238], [-7.541, 0.007, -8.123], [-2.508, 3.562, -8.267], [-1.257, 4.447, -8.182], [-1.257, 0.864, -8.12], [-5.036, 3.568, -8.289], [-6.297, 4.442, -8.196], [-2.528, 7.129, -8.123], [-3.773, 4.438, -8.196], [-3.78, 0.886, -8.145], [0.001, 2.67, -6.952], [-6.288, 1.783, -6.928], [-5.036, 6.217, -6.959], [-7.549, 6.216, -6.879], [-2.516, 2.668, -6.952], [-1.257, 1.783, -6.92], [-6.292, 5.324, -6.922], [-5.032, 2.668, -6.959], [-1.26, 5.331, -6.905], [-3.781, 5.322, -6.925], [-3.779, 1.781, -6.925], [-2.526, 6.214, -6.882], [-7.55, 3.56, -5.679], [-6.29, 0.896, -5.661], [-5.036, -0.002, -5.684], [-7.549, -0.0, -5.648], [-2.518, 3.56, -5.681], [-1.258, 0.894, -5.653], [-6.289, 4.446, -5.666], [-5.034, 3.561, -5.685], [-1.257, 4.444, -5.657], [-3.779, 4.446, -5.668], [-2.52, -0.002, -5.651], [-3.779, 0.893, -5.66], [-0.0, 2.668, -4.411], [-5.032, 6.23, -4.412], [-2.519, 2.668, -4.411], [-7.547, 6.23, -4.397], [-6.293, 1.78, -4.407], [-1.259, 1.78, -4.404], [-5.036, 2.669, -4.413], [-3.775, 5.337, -4.408], [-3.78, 1.779, -4.407], [-2.518, 6.231, -4.397], [-1.256, 5.341, -4.401], [-6.29, 5.338, -4.408], [0.0, 0.0, -3.147], [-1.259, 4.451, -3.147], [0.0, 3.561, -3.147], [-1.259, 0.89, -3.147], [-5.036, 0.0, -3.147], [-6.294, 4.451, -3.147], [-5.036, 3.561, -3.147], [-6.294, 0.89, -3.147], [-2.518, 0.0, -3.147], [-3.777, 4.451, -3.147], [-2.518, 3.561, -3.147], [-3.777, 0.89, -3.147], [-6.294, 1.78, -1.888], [0.0, 6.231, -1.888], [-6.294, 5.341, -1.888], [0.0, 2.67, -1.888], [-3.777, 1.78, -1.888], [-5.036, 6.231, -1.888], [-3.777, 5.341, -1.888], [-5.036, 2.67, -1.888], [-1.259, 1.78, -1.888], [-2.518, 6.231, -1.888], [-1.259, 5.341, -1.888], [-2.518, 2.67, -1.888], [-5.036, 3.561, -0.629], [-6.294, 0.89, -0.629], [-5.036, 0.0, -0.629], [-6.294, 4.451, -0.629], [-2.518, 3.561, -0.629], [-3.777, 0.89, -0.629], [-2.518, 0.0, -0.629], [-3.777, 4.451, -0.629], [0.0, 3.561, -0.629], [-1.259, 0.89, -0.629], [0.0, 0.0, -0.629], [-1.259, 4.451, -0.629], [-3.777, 5.341, 0.629], [-5.036, 2.67, 0.629], [-3.777, 1.78, 0.629], [-5.036, 6.231, 0.629], [-1.259, 5.341, 0.629], [-2.518, 2.67, 0.629], [-1.259, 1.78, 0.629], [-2.518, 6.231, 0.629], [-6.294, 5.341, 0.629], [-7.553, 2.67, 0.629], [-6.294, 1.78, 0.629], [-7.553, 6.231, 0.629], [-2.518, 0.0, 1.888], [-3.777, 4.451, 1.888], [-2.518, 3.561, 1.888], [-3.777, 0.89, 1.888], [0.0, 0.0, 1.888], [-1.259, 4.451, 1.888], [0.0, 3.561, 1.888], [-1.259, 0.89, 1.888], [-5.036, 0.0, 1.888], [-6.294, 4.451, 1.888], [-5.036, 3.561, 1.888], [-6.294, 0.89, 1.888], [-1.259, 1.78, 3.147], [-2.518, 6.231, 3.147], [-1.259, 5.341, 3.147], [-2.518, 2.67, 3.147], [-6.294, 1.78, 3.147], [-7.553, 6.231, 3.147], [-6.294, 5.341, 3.147], [-7.553, 2.67, 3.147], [-3.777, 1.78, 3.147], [-5.036, 6.231, 3.147], [-3.777, 5.341, 3.147], [-5.036, 2.67, 3.147], [-2.515, -0.004, 4.381], [-0.005, 3.561, 4.387], [-3.783, 4.452, 4.391], [-6.293, 4.456, 4.396], [-3.777, 0.894, 4.409], [-1.267, 0.888, 4.402], [-6.288, 0.89, 4.397], [-5.036, 0.009, 4.422], [-5.032, 3.565, 4.415], [-0.003, 0.004, 4.423], [-1.257, 4.444, 4.423], [-2.522, 3.562, 4.432], [-2.516, 6.21, 5.598], [-3.774, 5.361, 5.606], [-7.55, 2.647, 5.611], [-6.287, 5.355, 5.645], [-6.297, 1.797, 5.623], [-1.28, 1.776, 5.665], [-3.78, 1.784, 5.684], [-5.059, 6.236, 5.702], [-1.236, 5.336, 5.702], [-5.009, 2.668, 5.704], [-0.002, 6.217, 5.709], [-2.519, 2.656, 5.723], [-2.59, 7.078, 6.781], [-7.457, 3.531, 6.787], [-6.246, 4.444, 6.821], [-3.695, 4.516, 6.82], [-6.384, 0.941, 6.835], [-1.337, 0.836, 6.876], [-3.815, 0.853, 6.895], [-1.166, 4.371, 6.965], [-0.051, 0.042, 6.944], [-4.963, 3.655, 6.948], [-5.124, 0.093, 6.994], [-2.492, 3.614, 6.993], [-3.693, 5.388, 7.922], [-2.562, 6.292, 7.924], [-6.294, 5.106, 7.982], [-7.308, 2.864, 8.015], [-6.426, 1.724, 8.004], [-1.458, 1.426, 8.088], [-3.694, 1.427, 8.098], [-0.985, 4.761, 8.291], [-0.076, 6.803, 8.295], [-4.936, 3.324, 8.32], [-2.65, 3.289, 8.333], [-5.233, 6.96, 8.407], [-5.771, 4.318, 9.338], [-0.751, 0.736, 9.411], [-4.3, 0.767, 9.476], [-1.641, 3.804, 9.485], [-4.076, 5.648, 10.293], [-0.246, 5.695, 10.392], [-0.389, 2.425, 10.996], [-4.107, 2.421, 11.149], [-2.207, 0.281, 11.286], [-5.926, 0.268, 11.42], [-5.96, 4.321, 11.682], [-2.211, 4.384, 11.669], [-5.964, 2.224, 12.699], [-2.186, 2.24, 12.658], [-4.102, 5.738, 12.537], [-0.307, 5.748, 12.607], [-4.056, 0.835, 13.333], [-0.318, 0.867, 13.319], [-4.08, 3.707, 13.826], [-0.274, 3.701, 13.808], [-5.955, 6.063, 14.017], [-2.206, 6.067, 14.018], [-5.952, 1.83, 15.091], [-2.199, 1.85, 15.074], [-5.971, 4.106, 15.403], [-2.18, 4.121, 15.399], [-4.072, 0.515, 15.688], [-0.305, 0.565, 15.686], [-4.08, 5.371, 16.088], [-0.298, 5.427, 16.04], [-4.077, 2.409, 17.164], [-0.3, 2.404, 17.178], [-5.929, 0.147, 17.324], [-2.221, 0.154, 17.317], [-6.019, 4.307, 17.764], [-2.136, 4.31, 17.762]]}}], "notes_on_the_results": {"notes": ["in cell 1 some or most of the terminating atoms have left the carbon, so the face is no longer as it's named", "the search could add or remove atoms at the chemical potentials given, as if from a reservoir, and the interface energy includes what that gained; had the two crystals been their only source, with pure elements left over, the same cells would give 0.46 J/m², or less if those elements reacted in turn"]}, "run_times": ["structure search with the learned potential PET-MAD (244 atoms): 1,999 s on 16 vCPUs (Intel Xeon).", "r²SCAN relaxation in our DFT code (244 atoms): 653 s on 16 vCPUs (Intel Xeon).", "r²SCAN single point in our DFT code (244 atoms): 1,242 s on 16 vCPUs (AMD EPYC)."]}